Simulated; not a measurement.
{"formula": "YPdBi", "space_group": "F-43m", "property": "self-trapping of a carrier as a small polaron", "of": {"carrier": "electron"}, "method": {"name": "r²SCAN supercell at one k-point, searched from several distortions in PBEsol, with the carrier's self-interaction avoided by taking its energy from an orbital of the distorted, neutral cell and its forces from a run with a twentieth of it", "program": "VASP 6.6.1, with our DFT code for the permittivities", "known_error": "In 34 cases in oxides and halides, of which only three were free holes, it agreed with measurement on whether a carrier traps itself."}, "notes": ["A starting distortion around a single atom was calculated for Y and Pd, and for no other element.", "The values leave out spin–orbit coupling.", "The remaining notes are on the crystal's structure and ground state.", "The ground state's two gaps alone don't show whether spin–orbit coupling has inverted the bands.", "Without spin–orbit coupling, the gap in r²SCAN of a compound of Pb, Bi or Po can be far wider than the real one, as it is in PbTe and Bi₂Te₃.", "With spin–orbit coupling a gap in r²SCAN is usually too narrow, unless the bands are inverted, so it needn't be nearer the real one than the gap without."], "structure": {"cell": {"a": 6.686}, "sites": [["Y", "4a", 0, 0, 0], ["Pd", "4c", 0.25, 0.25, 0.25], ["Bi", "4b", 0.5, 0.5, 0.5]], "relaxed_in": "r²SCAN", "starting_structure": "a calculated one from the Materials Project"}, "values": {"trapping_energy_eV": 0.0}, "ground_state": {"method": "r²SCAN", "program": "our DFT code", "energy_above_hull_meV_per_atom": 0, "magnetic_order": "none"}, "notes_on_the_results": {"notes": ["The supercell has 48 atoms, and its images lie 11.6 Å apart. In that cell, at one mean-value k-point, away from Γ, VASP relaxed two starting distortions with PBEsol, in which none bound the electron, and then the likeliest of them with r²SCAN. In r²SCAN, at that k-point, the undistorted cell's lowest empty orbital is 45% on Pd, 40% on Y and 15% on Bi, counting only what lies within spheres about the atoms, which would miss much of it if it is s-like.", "No self-trapped electron was found. From the likeliest starting structure it spread too far to count as localised in both functionals, even when the forces that it exerts on the atoms were artificially increased. So the trapping energy is given as 0. A large polaron, wider than the cell, isn't ruled out."]}, "run_times": {"this_property": ["Our DFT code, r²SCAN single point (3 atoms, 5×5×5 k-mesh): 5 s on 4 vCPUs (AMD EPYC).", "Our DFT code, r²SCAN DFPT permittivity and Born charges with their ground state (3 atoms, 5×5×5 k-mesh): 35 s on 4 vCPUs (AMD EPYC).", "Our DFT code, r²SCAN DFPT Γ-point phonons with their ground state (3 atoms, 5×5×5 k-mesh): 47 s on 4 vCPUs (AMD EPYC)."]}}